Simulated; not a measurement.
{"formula": "Ca2ZnO3", "space_group": "Cmc2_1", "property": "point defect", "of": {"defect": "interstitial Ca"}, "method": {"name": "r²SCAN supercell at one k-point, searched from several starting structures in PBEsol, corrected for its size, and set against HSE06's band edges", "program": "VASP 6.6.1, with our DFT code for the band edges and the permittivity, and pydefect 0.10.1 for the correction"}, "notes": ["Charges from +2 to 0 were calculated, in a supercell of 72 atoms whose images lie 9.7 Å apart. There, at one mean-value k-point, away from Γ, VASP relaxed six defect structures with PBEsol, and then, with r²SCAN, the best at each charge that the defect held. A relaxation stops, often at its first step in the second functional, once it is predicted to gain under 4 meV more in the first or 8 meV in the second, and that gain is counted. One that runs out of steps may have up to 50 meV left. The size correction (after Kumagai and Oba) uses a static permittivity of 7.1 to 13.7 by axis.", "Only its likeliest places were calculated, so a lower one may have been missed.", "The remaining notes are on the crystal's structure and ground state.", "The gap in r²SCAN is typically 20 to 30% too narrow, by our tests."], "caution": "Some of these results are doubtful; see the notes after them.", "values": {"stable_charges": null, "transition_levels": null, "formation_energy_with_fermi_level_at_valence_band_top_eV": null, "formation_energy_with_fermi_level_in_mid_gap_eV": null}, "structure": {"cell": {"a": 11.246, "b": 6.483, "c": 4.83}, "sites": [["Ca", "8b", 0.1601, 0.1772, 0], ["Zn", "4a", 0, 0.3382, 0.4701], ["O", "4a", 0, 0.3683, 0.051], ["O", "8b", 0.1536, 0.1766, 0.5095]], "relaxed_in": "r²SCAN", "starting_structure": "a calculated one from the Alexandria database"}, "ground_state": {"method": "r²SCAN", "program": "our DFT code", "energy_above_hull_meV_per_atom": 100, "magnetic_order": "none"}, "notes_on_the_results": {"notes": ["The band edges are HSE06's, by our DFT code, 4.1 eV apart. Aligned by the mean electrostatic potential, HSE06's valence-band top lies 0.79 eV below r²SCAN's, and its conduction-band bottom 0.32 eV above r²SCAN's, whose gap is 2.96 eV with the supercell's settings. Unless it is said below, a deep level stays put while those edges move, so its depth changes by that edge's shift.", "The defect's levels aren't settled, since at a charge of +2 the whole cell rearranged. Started from the same rearrangement, the perfect supercell gains nothing that matters in PBEsol, so the rearrangement is the defect's own, and reaches too far for this cell.", "These further numbers aren't settled. A state at a charge of +2 isn't counted, since the whole cell rearranged. r²SCAN has only that state, and so no level. The formation energy in mid-gap is then 1.69 eV, under the conditions of growth that favour the defect most.", "Another form of this crystal is 2 meV per atom lower, so this one may be unstable to a distortion that this supercell can't hold."], "on_the_method": {"known_error": "This sort of defect wasn't checked systematically, but donors' levels deeper than 0.1 eV were 0.4 eV from measured ones on average, and anion vacancies' 0.6 eV; formation energies were 0.5 eV off for Schottky and Frenkel pairs, nearly all in halides, and a like calculation of neutral oxygen vacancies was 0.8 eV off."}}, "run_times": {"this_property": ["Our DFT code, r²SCAN single point (12 atoms, 48 k-points): 9 s on 4 vCPUs (AMD EPYC).", "Our DFT code, HSE06 single point with band energies (12 atoms, 48 k-points, bands at 1 k-point): 50 s on 16 vCPUs (AMD EPYC).", "Our DFT code, r²SCAN single point with band energies (12 atoms, 150 k-points, bands at 4 k-points): 14 s on 4 vCPUs (AMD EPYC).", "Our DFT code, r²SCAN DFPT Γ-point phonons, permittivity and Born charges with their ground state (12 atoms, 48 k-points, further k-points of its own for the field's response): 32 s on 16 vCPUs (AMD EPYC).", "pydefect, finite-size charge corrections, 5 runs: 2 to 3 s each on 4 vCPUs (AMD EPYC), summing to 12 s.", "Its runs, timed or not, include those on the perfect crystal, and any on an element, but not those behind its hull of competing phases."]}}